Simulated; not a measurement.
{"material": "amorphous B₄₆Al₂₈Si₂₆ oxynitride with 50% N", "family": "silicate glasses and oxynitrides", "design": {"base": "B", "second": "Al", "second_percent": 28, "third": "Si", "third_percent": 26, "fourth": null, "fourth_percent": 0, "nitrogen": 50}, "nominal_atomic_percent": {"Al": 12.15, "B": 19.97, "N": 28.3, "O": 28.3, "Si": 11.28}, "method": "One cell of this glass, which learned potentials quenched from the melt and DFT then relaxed. One cell's values scatter about the glass's. Springs kept the hot anions from pairing. So fast a quench leaves more disorder than a real glass has, and the composition may really crystallise or unmix. VASP then calculated the cells in r²SCAN+rVV10 at one k-point, without spin. A cell counts as relaxed if no force is over 0.15 eV/Å. A learned potential proposes how the ions follow a strain or a field, and directions in which it slides are pinned. That can leave one cell's modulus a fifth too high. The moduli are Voigt's averages, an upper bound. Neighbours are counted within 1.32 times the cation's usual distance to its three nearest anions, and their means are over the cations. The mean bond length averages each kind of bond's median. The formation energy is from the elements' crystals and molecules, whose runs had their own cutoff and k-meshes, with no correction. The electrons' responses are plain r²SCAN's. The spectrum is of independent electrons on a finer mesh, with the empty bands raised by HSE06's shift. Tauc's line is fitted where α is 30,000 to 200,000 per cm, and no gap is given where it ends well below the cells' lowest transitions. The index is at 633 nm, from ε∞ in a finite field, with that spectrum's dispersion.", "check_against_measurements": {"summary": "Against measurements on dense films and bulk glasses of oxides and oxynitrides, this method's mean error, and its root-mean-square error in a change, were: density 1% low and 5% (45 cases); Young's modulus 18% low and 21% (29 cases); index 1% high and 3% (34 cases); dielectric constant κ 3% low and 37% (76 cases); Tauc gap 13% low and 23% (31 cases, and 1 with no value). Over amorphous materials of all sorts, they were 1% high and 2% for 50 bond lengths, and 1% high and 13% for 53 coordination numbers. No formation energy or thermal conductivity was compared.", "properties": {"density": {"bar": "met", "least_change_taken_as_resolved": "12%"}, "Young's modulus": {"bar": "missed, with an error in a change of 21% (23% among films), against a bar of 11% and 64% for predicting no change", "least_change_taken_as_resolved": "26%"}, "refractive index": {"bar": "missed, with an error in a change of 4.1% among films, against a bar of 3.5% and 19% for predicting no change", "least_change_taken_as_resolved": "7%"}, "dielectric constant κ": {"bar": "missed, with an error in a change of 37% (45% among films), against a bar of 15% and 90% for predicting no change", "least_change_taken_as_resolved": "57%"}, "Tauc gap": {"bar": "missed, with an error in a change of 23%, against a bar of 9% and 39% for predicting no change", "least_change_taken_as_resolved": "26%"}, "mean bond length": {"bar": "missed, with an error in a change of 2.7% among films, against a bar of 2% and 22% for predicting no change", "least_change_taken_as_resolved": "4%"}, "mean coordination number": {"bar": "missed, with an error in a change of 13% (15% among films), against a bar of 10% and 69% for predicting no change", "least_change_taken_as_resolved": "17%"}}}, "caution": "Some of these results are doubtful; see the notes after them.", "atoms_in_the_cell": {"Al": 12, "B": 20, "N": 28, "O": 28, "Si": 11}, "density_g_per_cm3": 2.486, "youngs_modulus_gpa": 107.789, "mean_coordination": 3.651, "mean_bond_length_angstrom": 1.65, "formation_energy_ev_per_atom": -1.876, "static_dielectric_constant": 6.438, "refractive_index": 1.749, "tauc_gap_ev": 5.121, "bulk_modulus_gpa": 70.949, "shear_modulus_gpa": 43.226, "electronic_dielectric_constant": 2.994, "hse06_gap_between_levels_at_gamma_ev": 5.081, "failures": [], "structure_from_the_learned_potential": {"cubic_cell_side_angstrom": 10.441, "positions_angstrom": {"Al": [[0.321, 6.081, 0.398], [2.398, 5.73, 6.33], [8.08, 8.14, 0.379], [3.593, 3.966, 4.299], [7.664, 2.637, 9.032], [3.267, 4.633, 0.786], [0.082, 8.911, 1.299], [0.242, 2.011, 7.743], [3.016, 7.452, 1.119], [9.192, 6.854, 8.088], [2.773, 0.01, 1.052], [6.866, 1.547, 1.211]], "B": [[5.838, 9.614, 6.764], [0.291, 3.717, 2.287], [3.64, 2.525, 2.659], [7.342, 0.906, 5.81], [4.365, 7.829, 7.553], [5.212, 8.89, 1.134], [8.914, 2.471, 1.201], [3.346, 6.878, 3.972], [2.425, 5.751, 9.227], [2.022, 7.843, 8.043], [9.165, 4.412, 8.994], [6.7, 3.296, 5.129], [8.667, 0.337, 10.033], [7.176, 5.663, 9.673], [6.597, 7.753, 8.389], [0.304, 9.508, 8.118], [6.899, 9.43, 2.605], [7.855, 7.491, 3.899], [3.468, 8.362, 5.917], [4.908, 6.388, 9.636]], "N": [[1.155, 10.431, 1.844], [7.918, 2.756, 2.206], [3.621, 6.23, 10.239], [6.872, 8.838, 7.478], [5.226, 7.302, 8.542], [10.34, 2.645, 1.39], [3.678, 3.925, 2.387], [4.625, 8.88, 6.598], [6.527, 8.753, 1.263], [6.03, 0.568, 6.368], [0.374, 1.819, 5.897], [3.027, 7.459, 7.057], [7.869, 4.448, 9.561], [8.393, 1.691, 0.079], [3.902, 9.023, 1.151], [7.217, 8.569, 3.676], [9.356, 7.189, 1.287], [7.631, 7.054, 9.217], [9.585, 0.845, 3.603], [7.462, 2.08, 4.944], [8.527, 0.131, 6.087], [0.192, 5.103, 2.17], [2.903, 8.182, 4.602], [6.93, 0.403, 2.619], [2.847, 4.971, 7.993], [9.65, 8.606, 7.883], [8.685, 6.405, 4.017], [9.152, 9.637, 0.258]], "O": [[9.898, 4.249, 5.085], [3.249, 0.627, 9.89], [5.337, 3.204, 5.509], [5.895, 5.625, 10.178], [0.036, 0.381, 8.232], [5.726, 1.816, 10.388], [1.617, 9.119, 8.126], [9.973, 5.546, 9.115], [3.925, 2.322, 7.506], [2.071, 4.049, 5.414], [3.703, 1.55, 1.621], [9.393, 3.176, 8.34], [1.574, 6.882, 8.86], [3.528, 2.177, 3.948], [0.516, 9.493, 5.264], [0.902, 2.885, 3.379], [0.971, 6.734, 5.717], [6.522, 2.728, 7.752], [8.644, 5.944, 6.732], [3.658, 3.31, 9.952], [1.322, 7.691, 0.778], [0.439, 7.734, 3.315], [1.58, 2.628, 8.542], [7.215, 4.528, 5.043], [1.698, 5.012, 10.347], [3.298, 6.683, 2.657], [3.641, 5.792, 4.837], [8.007, 0.323, 8.774]], "Si": [[8.653, 5.252, 5.305], [7.989, 1.538, 3.41], [0.333, 1.311, 2.451], [8.374, 9.682, 7.558], [4.137, 1.811, 10.437], [10.03, 0.427, 5.235], [0.699, 3.217, 5.037], [9.865, 6.496, 2.755], [5.367, 2.126, 6.828], [1.136, 8.053, 4.774], [2.95, 3.345, 8.349]]}}, "structure_relaxed_by_dft": {"cubic_cell_side_angstrom": 10.411, "positions_angstrom": {"Al": [[0.318, 6.055, 0.395], [2.385, 5.704, 6.296], [8.061, 8.129, 0.371], [3.639, 3.914, 4.331], [7.605, 2.602, 9.003], [3.28, 4.644, 0.824], [0.082, 8.878, 1.328], [0.23, 2.002, 7.736], [2.993, 7.434, 1.108], [9.189, 6.826, 8.076], [2.774, 0.014, 1.028], [6.862, 1.569, 1.204]], "B": [[5.825, 9.577, 6.723], [0.314, 3.708, 2.296], [3.655, 2.489, 2.667], [7.31, 0.916, 5.807], [4.366, 7.781, 7.482], [5.208, 8.879, 1.135], [8.9, 2.505, 1.189], [3.32, 6.828, 3.936], [2.42, 5.743, 9.209], [2.011, 7.817, 8.005], [9.121, 4.375, 8.968], [6.662, 3.307, 5.118], [8.655, 0.345, 10.016], [7.156, 5.643, 9.666], [6.587, 7.709, 8.338], [0.309, 9.48, 8.101], [6.881, 9.438, 2.617], [7.826, 7.485, 3.908], [3.456, 8.329, 5.866], [4.891, 6.373, 9.597]], "N": [[1.168, 10.397, 1.845], [7.906, 2.782, 2.199], [3.607, 6.232, 10.198], [6.859, 8.802, 7.439], [5.215, 7.251, 8.476], [10.322, 2.647, 1.401], [3.708, 3.888, 2.409], [4.635, 8.826, 6.512], [6.523, 8.753, 1.26], [5.995, 0.573, 6.364], [0.391, 1.802, 5.893], [3.014, 7.434, 7.016], [7.836, 4.418, 9.553], [8.383, 1.702, 0.082], [3.895, 8.997, 1.149], [7.21, 8.58, 3.686], [9.31, 7.148, 1.274], [7.617, 7.028, 9.188], [9.555, 0.857, 3.591], [7.422, 2.093, 4.944], [8.497, 0.138, 6.069], [0.21, 5.091, 2.191], [2.889, 8.136, 4.552], [6.894, 0.438, 2.624], [2.826, 4.962, 7.97], [9.63, 8.576, 7.858], [8.654, 6.391, 4.017], [9.144, 9.618, 0.271]], "O": [[9.878, 4.23, 5.067], [3.255, 0.63, 9.831], [5.278, 3.219, 5.483], [5.878, 5.63, 10.178], [0.015, 0.38, 8.227], [5.739, 1.811, 10.323], [1.629, 9.105, 8.092], [9.947, 5.502, 9.103], [3.868, 2.308, 7.481], [2.085, 4.018, 5.423], [3.719, 1.53, 1.6], [9.327, 3.147, 8.289], [1.549, 6.865, 8.829], [3.518, 2.114, 3.949], [0.513, 9.467, 5.253], [0.934, 2.864, 3.386], [0.959, 6.702, 5.67], [6.466, 2.746, 7.719], [8.632, 5.91, 6.731], [3.658, 3.314, 9.931], [1.309, 7.678, 0.767], [0.404, 7.753, 3.28], [1.539, 2.645, 8.569], [7.184, 4.533, 5.048], [1.706, 4.995, 10.354], [3.252, 6.614, 2.617], [3.638, 5.758, 4.82], [7.961, 0.33, 8.756]], "Si": [[8.638, 5.24, 5.295], [7.967, 1.571, 3.41], [0.345, 1.305, 2.448], [8.351, 9.66, 7.543], [4.145, 1.813, 10.391], [9.999, 0.429, 5.22], [0.713, 3.196, 5.032], [9.823, 6.472, 2.744], [5.312, 2.12, 6.805], [1.129, 8.036, 4.737], [2.918, 3.343, 8.342]]}}, "notes_on_the_results": {"known_limit": "Over the 6 cells of amorphous B₄₆Al₂₈Si₂₆ oxynitride with 50% N, 13 of the 119 B atoms have only two neighbours. The learned potential's fast quench often leaves such atoms, so boron's coordination here, and the properties that depend on it, needn't be a real glass's."}, "run_times": ["melt and quench on the learned potential PET-MAD-S 1.6 (with VASP's single points, to correct its pressure), 6 runs (97 to 99 atoms): 4,022 to 7,619 s each on 4 vCPUs (AMD EPYC, Intel Xeon).", "r²SCAN+rVV10 relaxation in VASP, 6 runs (97 to 99 atoms): 150 to 944 s each on 16 vCPUs (AMD EPYC, Intel Xeon).", "r²SCAN response to a field in VASP, 4 runs (99 atoms): 555 to 1,281 s each on 16 vCPUs (AMD EPYC, Intel Xeon).", "r²SCAN+rVV10 force constants in VASP, 4 runs (99 atoms): 331 to 823 s each on 16 vCPUs (AMD EPYC).", "r²SCAN+rVV10 elastic constants in VASP, 6 runs (97 to 99 atoms): 567 to 1,296 s each on 16 vCPUs (AMD EPYC, Intel Xeon).", "HSE06 levels in VASP, 4 runs (99 atoms): 77 to 113 s each on 16 vCPUs (AMD EPYC, Intel Xeon).", "r²SCAN optical spectrum in VASP, 4 runs (99 atoms): 344 to 536 s each on 16 vCPUs (AMD EPYC, Intel Xeon)."]}